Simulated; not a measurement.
{"formula": "Mg3Al", "space_group": "Pm-3m", "property": "orbital make-up of the electronic states", "method": {"name": "r²SCAN, with Löwdin's projections of the states", "program": "our DFT code", "known_error": "In our tests on 61 crystals, our DFT code and VASP agreed within 0.05 eV on a centre and 1 point on a share nine times in ten, but another choice of orbitals often changes a share by 10 to 60% of itself, and typically moves a centre by 0.1 eV, or by 0.3 for an early metal's d and 0.7 for a metal's p."}, "notes": ["Our DFT code projects the states on free atoms' orbitals, made orthogonal by Löwdin's method, and our own script averages over energy, so counts and shares are approximate.", "A shell's centre is the mean energy of the middle 80% of its filled states, over all its element's atoms, and its marks are the means around their 10% and 90% points. Its count includes its share of the bonds, so a formally empty shell has one too.", "Energies are from the Fermi level, and states are counted down to −17 eV. A shell may have gaps between its marks, so its centre is a mean and needn't be a level. Weight in a distant band can pull a mark far out, and the centre too.", "Densities of states are of both spins, and are converged to about 5%, except beside narrow peaks and in dips. Those at the Fermi level are averaged over about 0.1 eV, so beside a steep edge they take in its tail."], "caution": "Some of these results are doubtful; see the notes after them.", "values": {"filled_shells": {"Al 3p": {"electrons_per_atom": 3.5, "centre_eV": -2.44, "lower_mark_eV": -5.2, "upper_mark_eV": -0.5}}, "states_at_the_fermi_level_per_eV_per_atom": 0.37, "mean_states_per_eV_per_atom_in_ranges_from_the_fermi_level": {"−1.5 to 0 eV": 0.38, "−0.3 to 0 eV": 0.37, "0 to 0.3 eV": 0.39, "0 to 1.5 eV": 0.38}, "shares_at_the_fermi_level_percent": {"Al 3p": 43, "the rest": 57}, "states_at_the_fermi_level_per_eV_per_atom_of_its_element": {"Al 3p": 0.63}}, "structure": {"cell": {"a": 4.355}, "sites": [["Mg", "3c", 0, 0.5, 0.5], ["Al", "1a", 0, 0, 0]], "relaxed_in": "r²SCAN", "starting_structure": "a calculated one from the Materials Project"}, "ground_state": {"method": "r²SCAN", "program": "our DFT code", "energy_above_hull_meV_per_atom": 24, "magnetic_order": "none"}, "notes_on_the_results": {"notes": ["Within 1.5 eV of the Fermi level the density of states, per eV and atom and averaged over about 0.1 eV, is highest (0.42) at +0.35 eV. Within 1.5 eV of the Fermi level it is lowest (0.32) at +1.35 eV.", "The rest of the states lies in shells that aren't named, such as most elements' outer s, or in no orbital, as between the atoms. At the Fermi level it is so large that the named shells are a poor description. Most metals' empty p shells aren't projected on, so their neighbours' counts and shares take in part of that weight.", "The remaining notes are on the crystal's structure and ground state.", "Another structure of this formula, one from the Materials Project in space group P6_3/mmc, lies 5 meV per atom below the crystal."]}, "run_times": {"this_property": ["Our DFT code, r²SCAN single point with density of states (4 atoms, 8×8×8 k-mesh, 15×15×15 k-mesh for the density of states): 5 s on 4 vCPUs (AMD EPYC)."]}}